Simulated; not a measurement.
{"formula": "YMg4Rh5", "space_group": "P4/mmm", "property": "optical response and colour of a metal", "method": {"name": "r²SCAN", "program": "dft", "known_error": "In our tests on 21 metals, its reflectance near 633 nm missed the measured one by 4 percentage points in the median, but by 19 to 28 in copper, TiN and AuAl₂, and in an earlier test by 38 in VN."}, "notes": ["The spectrum is that of independent particles, without local fields or spin–orbit coupling. The free electrons' damping isn't calculated, but taken as 0.1 eV. The transitions between bands are smeared by 0.1 eV, and their lifetimes, which would smooth peaks and dips, are left out.", "A reflectance is a flat surface's at normal incidence, and the colour is that of its mirror reflection in daylight. They and ε are means over polarisations. The film is free-standing and has that mean ε, and the sunlight is AM1.5G. The sphere is far smaller than the wavelength, and a value for a range is a mean over photon energy.", "The lowest plasmon is taken as the first energy at which ε₁ rises through zero with an ε₂ under 2, or under 5 if that zero is sharp. The strongest peak of energy loss can lie far higher. Over 8 eV ε₁ often grazes zero, so the plasmon can be many eV wide, and another zero could have counted. Its energy hasn't been tested against measurement."], "values": {"unscreened_plasma_energy_of_free_electrons_eV": 5.76, "least_unscreened_plasma_energy_over_polarisations_eV": 4.82, "polarisation_of_plasmon_and_onset": "across c", "lowest_plasmon_eV": 14.09, "interband_onset_eV": null, "reflectance_percent": {"450 nm": 48, "550 nm": 55, "633 nm": 59, "650 nm": 60}, "permittivity_at_633_nm": {"ε1": -6.3, "ε2": 13}, "interband_ε2": {"0.5 eV": 59, "0.75 eV": 32, "1 eV": 22, "1.25 eV": 14, "1.5 eV": 14, "2 eV": 13, "3 eV": 9.3, "5 eV": 6.6}, "plasmonic_quality_−ε1/ε2_at_633_nm": 0.47, "colour_CIELAB": {"L*": 79, "a*": 0, "b*": 7, "C*": 7}, "sunlight_absorbed_by_an_opaque_piece_percent": 35, "daylight_through_a_10_nm_film_percent": 34, "width_of_hyperbolic_range_eV": 0.0, "absorption_of_a_small_sphere_in_water_um2_per_um3": {"400 to 700 nm": 24, "700 to 1350 nm": 5.9}, "mean_interband_ε2_from_800_to_2500_nm": 26}, "structure": {"cell": {"a": 3.189, "c": 15.527}, "sites": [["Y", "1a", 0, 0, 0], ["Mg", "2g", 0, 0, 0.2126], ["Mg", "2g", 0, 0, 0.4037], ["Rh", "1d", 0.5, 0.5, 0.5], ["Rh", "2h", 0.5, 0.5, 0.1131], ["Rh", "2h", 0.5, 0.5, 0.3065]], "relaxed_in": "r²SCAN", "starting_structure": "a calculated one from the Alexandria database"}, "ground_state": {"method": "r²SCAN", "program": "dft", "energy_above_hull_meV_per_atom": 30, "magnetic_order": "none"}, "notes_on_the_results": {"notes": ["The free electrons' plasma energy is 5.76 eV (6.2 across c and 4.8 along c). The plasmon is given for light polarised across c, where the crystal conducts best. That polarisation's ε₁ first rises through zero at 4.26 eV, but with an ε₂ of 6.6 that is too damped to count as a plasmon. The lowest zero that is sharp, or has little loss, is the plasmon at 14.09 eV.", "For light polarised across c, the ε₂ of the transitions between bands is already over 1 at 0.3 eV, the lowest energy that is looked at, so no onset is given. A clear window, in which it stays under 1 just above the plasmon, is looked for only where the plasmon lies under 5 eV.", "The absorption of a small sphere of it in water has no strong, clear peak between 0.5 and 5 eV, but rises to 74 μm² per μm³ by 5 eV. The sphere's plasmon needs ε₁ near −3.5 and a small ε₂.", "From 7.08 eV to 7.75 eV, ε₁ is negative for one polarisation and positive for another, and that is the widest of several such stretches. But to count as hyperbolic it has to be larger in size than ε₂ in both, and no such range is 0.05 eV wide. Within that stretch it comes nearest at 7.47 eV, where ε is 0.50 + 3.3i across c and −0.49 + 3.2i along c."]}, "run_times": {"this_property": ["r²SCAN single point with independent-particle optics (10 atoms, 392 k-points, 148 bands, k·p interpolation between the k-points): 92 s on 4 vCPUs (AMD EPYC)."]}}